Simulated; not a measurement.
{"fragment": "CH2OH", "formula": "CH3O", "face": "CoAl(110)", "about": "Part of a network of reactions for the thermal atomic layer deposition of CoAl on itself. The slab was cut from the crystal at rev-vdW-DF2's lattice (a = 2.839 Å), and is 6.2 Å thick, with its lowest 50% of atoms held and Al and Co outermost. It's the face that NiAl and RhAl have lowest in rev-vdW-DF2, and its surface energy is 5% above that of CoAl's own lowest, (210), at the middle of the film's range of chemical potentials. In rev-vdW-DF2's tests of this slab with Cl, CO and an adatom, a finer k-mesh than the energies' moved an energy of adsorption by up to 0.02 eV (0.8%), a wider cell (where the site was the same) by 0.006 eV (0.3%), and more held layers by 0.04 eV (1.9%), where the percentages are of those energies' mean size. The clean slab has no moment in rev-vdW-DF2, but r²SCAN+rVV10 has a magnetic state that is 41 meV an atom lower, which isn't used.", "method": "Plane-wave PAW DFT. rev-vdW-DF2 made the structures and vibrations, from starts that learned potentials proposed, and r²SCAN+rVV10, optB88-vdW and RPBE are single points on those structures. optB88-vdW is close kin to rev-vdW-DF2, so their agreement shows little, and RPBE has no dispersion, so it binds large fragments too weakly. A star marks what is adsorbed. Each fragment is alone in its cell on a clean face, where a film that grows is crowded and rough. Energies are electronic, with no zero-point energy unless they say so. The slab is Al32Co32, with its lowest 32 atoms held, in a cell of 0.91 nm² by 22.5 Å, with a dipole correction. Its k-mesh is 2×2 shifted for structures and 3×3 shifted for energies, which are extrapolated from a Gaussian smearing of 0.2 eV. Each energy had a search for lower electronic states. rev-vdW-DF2's also tested for a magnet, and the other methods have spin only where it found one. Free molecules and solids were relaxed in rev-vdW-DF2 too, in cells and meshes of their own, and each method has one cutoff for them and the slab. Atoms count as bonded within 1.22 times the sum of their covalent radii plus 0.1 Å, and hollows of different stacking aren't told apart. Wavenumbers are with the slab held still, so by the reduced mass the stretch of a bond to one of its atoms is too low, by up to about half where that atom is much the lighter.", "search": "The learned potential PET-MAD relaxed 40 starts, which were made by docking it at random sites. It then tried 16 changes to the lowest. Another learned potential relaxed 96 more starts. DFT relaxed 5 of the proposed structures.", "known_errors": ["Against 9 binding energies of H, O and small molecules on Ru, Rh and Ir, derived from measurements, the mean absolute error was 0.33 eV (29% of the mean size) in rev-vdW-DF2, 0.49 (43%) in r²SCAN+rVV10, 0.33 (29%) in optB88-vdW and 0.29 (25%) in RPBE. In rev-vdW-DF2, all of them were too strong. RPBE's error is mostly that of NH₃ and two alkanes, which it binds too weakly or not at all. In rev-vdW-DF2, 7 differences between them of over 0.2 eV (0.61 on average) were 25% off, and 100% had the right sign. So rev-vdW-DF2 missed our pass mark (0.2 eV and 25%, with differences under 50% off and 85% right in sign). Trends between faces are barely tested. No measured case had a halogen, a precursor or a large ligand, or was on Mo or a compound.", "A random 75 early fragments were searched again, about three times as hard and from another seed. In rev-vdW-DF2 that found a state over 0.1 eV lower (3% of a mean formation energy) in 6 of them, by at most 0.8 eV. The larger ones among them had had about 50 to 65 starts on PET-MAD, where later ones have 112."], "formation_energy_eV": {"reaction": "CH4(g) + H2O(g) → CH2OH* + 1.5 H2(g)", "rev-vdW-DF2": 0.82, "r²SCAN+rVV10": 0.79, "optB88-vdW": 0.88, "RPBE": 1.67, "range": "0.88 eV, 85% of their mean size (0.09 eV without RPBE)", "signs": "agree"}, "in_rev-vdW-DF2": {"bonded": "C to 1 Al and 2 Co; H to 1 Co; O to 1 Al", "bonds_to_the_slab_Å": {"C1–Co(s)": [2.0, 2.1], "C1–Al(s)": [2.41], "H3–Co(s)": [1.7], "O4–Al(s)": [1.99]}, "own_bonds_Å": {"C1–H2": 1.1, "C1–H3": 1.19, "C1–O4": 1.54, "O4–H5": 0.98}, "bader_charge_e": -0.61, "bader_charges_e": {"C1": -0.1, "H2": 0.06, "H3": -0.0, "O4": -1.13, "H5": 0.56}, "work_function_eV": {"clean": 5.0, "with_it": 4.44}, "d_band_centre_of_the_bonded_atoms_when_clean_eV": -0.72, "largest_move_of_a_slab_atom_Å": 0.19, "poses_and_their_eV_above_it_on_the_structures_mesh": [["C to 1 Al and 2 Co; H to 1 Co; O to 1 Al", 0.0], ["C to 1 Co; O to 1 Al", 0.1], ["C to 1 Co; O to 1 Co", 0.28]], "structure_Å": "C1 0.00 0.00 1.48; H2 0.25 -0.67 2.31; H3 0.89 0.78 1.59; O4 -1.15 0.89 1.99; H5 -1.83 0.30 2.39; Al(s) -1.56 1.17 0.06; Co(s) -0.49 -1.12 -0.10; Co(s) 1.00 0.97 -0.10"}, "run_times": ["a search for a fragment's poses with the learned potential PET-MAD (69 atoms): 152 s on 16 vCPUs (AMD EPYC).", "relaxations with a learned potential, and not DFT (69 atoms): 15 s on one shared H100.", "rev-vdW-DF2 relaxation of a slab, 6 runs (64 to 69 atoms): 17 to 149 s each on 16 vCPUs (AMD EPYC, Intel Xeon).", "rev-vdW-DF2 single point on a slab, with a search for lower electronic states, 3 runs (64 to 69 atoms): 11 to 394 s each on 16 vCPUs (AMD EPYC).", "r²SCAN+rVV10 single point on a slab, with a search for lower electronic states, 2 runs (64 to 69 atoms): 62 to 120 s each on 16 vCPUs (AMD EPYC).", "optB88-vdW single point on a slab, with a search for lower electronic states, 2 runs (64 to 69 atoms): 23 to 42 s each on 16 vCPUs (AMD EPYC).", "RPBE single point on a slab, with a search for lower electronic states, 2 runs (64 to 69 atoms): 15 to 35 s each on 16 vCPUs (AMD EPYC).", "rev-vdW-DF2 force constants of an adsorbate by finite differences in the DFT code (69 atoms): 408 s on 16 vCPUs (AMD EPYC)."]}